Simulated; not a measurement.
{"formula": "Rb2SeO4", "space_group": "Pnma", "property": "dielectric response", "method": {"name": "r²SCAN perturbation theory, at 0 K", "program": "dft", "known_error": "In our tests against measurements, in r²SCAN, electronic permittivities of main-group and closed-shell compounds were typically 4% too high (65 crystals), and static ones under 20 were 4% off (85, mostly measured at room temperature)."}, "notes": ["The indices and the reflectance, at normal incidence, hold well below the gap and above the vibrations, and the polarisability is by Clausius and Mossotti's relation. A single permittivity is a mean over directions, and the single index and the reflectance follow from the mean electronic permittivity. The principal indices are listed lowest first, and the birefringence is their spread.", "Tensors have x along a and y in the plane of a and b, and a Born tensor is that of the atom at its site's listed position, with a row for each direction of the field. An element's sites are numbered in the structure's order.", "The listed frequencies are harmonic, at Γ and transverse, with each degenerate set given once. Stability away from Γ wasn't calculated.", "The remaining notes are on the crystal's structure and ground state.", "The gap in r²SCAN is typically 20 to 30% too narrow, by our tests."], "caution": "The crystal's structure or ground state is in some doubt; see the notes after the results.", "structure": {"cell": {"a": 7.99, "b": 6.145, "c": 10.8}, "sites": [["Rb", "4c", 0.0107, 0.25, 0.2038], ["Rb", "4c", 0.3304, 0.25, 0.9111], ["Se", "4c", 0.2702, 0.25, 0.5791], ["O", "4c", 0.2001, 0.25, 0.435], ["O", "4c", 0.4759, 0.25, 0.5826], ["O", "8d", 0.1979, 0.0308, 0.6494]], "relaxed_in": "r²SCAN", "starting_structure": "a measured one from the Crystallography Open Database"}, "values": {"static_permittivity": 6.69, "electronic_permittivity": 2.44, "ionic_permittivity": 4.25, "refractive_index": 1.56, "principal_refractive_indices": [1.557, 1.56, 1.567], "birefringence": 0.01, "reflectance_below_the_gap": 0.048, "electronic_polarisability_Å3_per_formula_unit": 10.3, "static_permittivity_tensor": [[5.66, 0, 0], [0, 7.6, 0], [0, 0, 6.81]], "electronic_permittivity_tensor": [[2.46, 0, 0], [0, 2.43, 0], [0, 0, 2.43]], "born_charges_e": [{"site": "Rb1", "mean": 1.29, "tensor": [[1.23, 0, 0.01], [0, 1.29, 0], [-0.01, 0, 1.34]]}, {"site": "Rb2", "mean": 1.23, "tensor": [[1.33, 0, -0.01], [0, 1.21, 0], [0.02, 0, 1.16]]}, {"site": "Se", "mean": 3.01, "tensor": [[3.03, 0, -0.04], [0, 3.05, 0], [0.01, 0, 2.95]]}, {"site": "O1", "mean": -1.4, "tensor": [[-1.18, 0, -0.26], [0, -1.12, 0], [-0.26, 0, -1.9]]}, {"site": "O2", "mean": -1.35, "tensor": [[-2.01, 0, 0.02], [0, -1.01, 0], [0, 0, -1.04]]}, {"site": "O3", "mean": -1.39, "tensor": [[-1.2, -0.23, 0.16], [-0.25, -1.71, 0.36], [0.11, 0.35, -1.26]]}], "infrared_active_frequencies_cm-1": [46, 62, 64, 73, 77, 81, 83, 92, 93, 100, 101, 108, 109, 111, 123, 124, 325, 325, 333, 394, 398, 404, 411, 415, 836, 836, 855, 857, 869, 880, 892], "permittivity_that_each_adds": [0.03, 0.78, 0.02, 0.42, 0.02, 0.13, 0.01, 0.17, 0.26, 0.34, 0.05, 0.22, 0.31, 0.48, 0.11, 0.37, 0.0, 0.0, 0.0, 0.1, 0.11, 0.12, 0.01, 0.0, 0.0, 0.0, 0.07, 0.08, 0.07, 0.0, 0.0], "other_optical_frequencies_cm-1": [31, 34, 48, 49, 58, 58, 61, 64, 64, 70, 71, 71, 72, 78, 82, 83, 90, 93, 95, 96, 102, 104, 108, 111, 114, 115, 121, 121, 128, 321, 325, 328, 331, 332, 398, 399, 405, 405, 407, 417, 429, 836, 836, 849, 857, 858, 858, 859, 878, 890], "highest_polar_longitudinal_frequency_cm-1": 909}, "measured": ["Measured: refractive index 1.5582 (orthorhombic, single crystal, at 589 nm, greatest principal value).", "Measured: refractive index 1.5509 (orthorhombic, single crystal, at 656 nm, middle principal value).", "Measured: refractive index 1.5537 (at 589 nm, middle principal value, 298 K)."], "ground_state": {"method": "r²SCAN", "program": "dft", "energy_above_hull_meV_per_atom": 0, "magnetic_order": "none"}, "notes_on_the_results": {"notes": ["Of the 4.25 that the ions add to the mean permittivity, 0.78 comes from the vibration at 62 cm⁻¹ (kinetic energy 75% O and 18% Rb), 0.48 from that at 111 cm⁻¹ (56% O, 31% Rb and 13% Se) and 0.42 from that at 73 cm⁻¹ (82% Rb). The polar vibrations' mean frequency, weighted by what each adds and taken over inverse squares, is 91 cm⁻¹.", "The lowest optical vibration's kinetic energy is 44% O, 38% Rb and 17% Se, and the highest one's 78% O and 22% Se.", "The structure's symmetry forbids piezoelectricity.", "The remaining notes are on the crystal's structure and ground state.", "Learned potentials relaxed some other structures of this formula and put them higher, and DFT didn't calculate them, so one may still be lower."]}, "run_times": {"this_property": ["r²SCAN DFPT Γ-point phonons, permittivity and Born charges with their ground state (28 atoms, 24 k-points, further k-points of its own for the field's response): 92 s on 16 vCPUs (AMD EPYC)."]}}